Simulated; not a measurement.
{"formula": "Ni3GeSe5", "space_group": "P2/m", "property": "band gap", "method": {"name": "HSE06, without phonons or spin–orbit coupling", "program": "dft", "known_error": "In our tests on 44 magnetic insulators of 3d metals, HSE06 missed the measured gap, mostly an edge of absorption, by 0.7 eV on average, and was usually too wide."}, "notes": ["Whether the gap is direct is judged in the zone of the magnetic cell, which is twice as large as the crystal's primitive cell and folds its bands.", "HSE06 can open a false gap in a magnetic chalcogenide, pnictide or intermetallic compound of V, Cr, Fe, Co or Ni that is really a metal, or make a real gap far too wide: in one of our tests three times the measured one.", "The remaining notes are on the crystal's structure and ground state.", "Without a U, r²SCAN can turn an insulating sulfide or selenide with moments into a metal, as r²SCAN did GaV₄S₈ in our tests, though most such metals had no gap in HSE06 either.", "r²SCAN can give a metal moments that are too large, or that the real one lacks, and can choose the wrong order."], "caution": "The crystal's structure or ground state is in some doubt; see the notes after the results.", "values": {"band_gap_eV": 0.13, "gap_type": "indirect", "least_direct_gap_eV": 0.39}, "structure": {"cell": {"a": 5.904, "b": 3.696, "c": 14.7, "beta": 90.26}, "sites": [["Ni", "1a", 0, 0, 0], ["Ni", "1h", 0.5, 0.5, 0.5], ["Ni", "2m", 0.0123, 0, 0.6659], ["Ni", "2n", 0.4905, 0.5, 0.1663], ["Ge", "2m", 0.3632, 0, 0.2635], ["Se", "2m", 0.3826, 0, 0.932], ["Se", "2m", 0.3871, 0, 0.6015], ["Se", "2n", 0.1218, 0.5, 0.1025], ["Se", "2n", 0.1201, 0.5, 0.4304], ["Se", "2n", 0.142, 0.5, 0.7649]], "relaxed_in": "r²SCAN", "starting_structure": "a calculated one from the Alexandria database"}, "ground_state": {"method": "r²SCAN", "program": "dft", "energy_above_hull_meV_per_atom": 64, "band_gap_eV": 0.0, "magnetic_order": "antiferromagnetic"}, "notes_on_the_results": {"notes": ["The remaining notes are on the crystal's structure and ground state.", "In its magnetic order, a distortion shifts atoms by up to 0.02 Å, which is averaged out in the structure that is given."]}, "run_times": {"this_property": ["HSE06 single point with band energies, 4 runs (36 atoms, 8 k-points, spin-polarised): from 73 s (bands at 7 k-points) to 2.5 min (bands at 12 k-points) on 32 vCPUs (AMD EPYC), summing to 6.5 min.", "PBEsol+U single point, 6 runs (36 atoms, 6 k-points, spin-polarised): 20 to 33 s each on 4 vCPUs (Intel Xeon), summing to 3.0 min.", "PBEsol+U search for the lowest filling of the orbitals (36 atoms, 6 k-points, spin-polarised, light settings): 3.0 min on 4 vCPUs (Intel Xeon).", "Together these used 3.9 vCPU-hours."]}}